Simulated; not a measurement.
{"formula": "CaNi2SiP", "space_group": "I4mm", "property": "electric field gradients and quadrupole couplings", "method": {"name": "r²SCAN", "program": "our DFT code", "known_error": "In our tests on 74 crystals, 83 quadrupole couplings of various elements lay typically 10% from the measured ones, and within 25% four times in five, though small ones can be far off."}, "notes": ["The gradients are for atoms at rest. Vzz is the tensor's principal value of largest size. A coupling is the size of eQVzz/h, for the isotope's tabulated quadrupole moment Q (Stone, IAEA, INDC(NDS)-0833, 2021).", "The gradient at Ni is less sure than the known error says. In our repeats of gradients over 0.3 × 10²¹ V/m² that passed our other checks, our DFT code's and VASP's sizes differed by over a quarter at 17 of 48 sites of Ni and 12 of 44 of Ir, against 4% of all others."], "caution": "Some of these results are doubtful; see the notes after them.", "values": {"sites": {"Ca": {"Vzz_1e21_V_per_m2": -0.58, "asymmetry": 0.0, "Vzz_axis": "along c", "isotope": "43Ca", "quadrupole_coupling_size_MHz": 0.572, "highest_NQR_line_MHz": 0.123}, "Ni": {"Vzz_1e21_V_per_m2": -1.07, "asymmetry": 0.17, "isotope": "61Ni", "quadrupole_coupling_size_MHz": 4.17, "highest_NQR_line_MHz": 2.1}, "Si": {"Vzz_1e21_V_per_m2": 2.91, "asymmetry": 0.0}, "P": {"Vzz_1e21_V_per_m2": 4.13, "asymmetry": 0.0}}}, "structure": {"cell": {"a": 3.922, "c": 9.458}, "sites": [["Ca", "2a", 0, 0, 0], ["Ni", "4b", 0, 0.5, 0.2458], ["Si", "2a", 0, 0, 0.3708], ["P", "2a", 0, 0, 0.6242]], "relaxed_in": "r²SCAN", "starting_structure": "a calculated one from the Open Quantum Materials Database"}, "ground_state": {"method": "r²SCAN", "program": "our DFT code", "energy_above_hull_meV_per_atom": 25, "magnetic_order": "none"}, "notes_on_the_results": {"notes": ["At Ni, Si and P, a coarser mesh of k-points may change the gradient by up to a quarter, or by 0.04 × 10²¹ V/m² where it is small."]}, "run_times": {"this_property": ["Our DFT code, r²SCAN single point with electric field gradients, 2 runs (5 atoms): 27 s (3,087 k-points) and 47 s (5,400 k-points) on 4 vCPUs (AMD EPYC)."]}}